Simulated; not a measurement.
{"formula": "ScInTe3", "space_group": "Cmc2_1", "property": "point defect", "of": {"defect": "Mg on In's site"}, "method": {"name": "HSE06 supercell at one k-point, with the atoms held where r²SCAN+rVV10 left them after a search in PBEsol, and corrected for its size", "program": "VASP 6.6.1, with our DFT code for the band gap and the permittivities, and pydefect 0.10.1 for the correction", "known_error": "Only two deep acceptors' levels were checked, which were 0.06 and 0.13 eV deeper than measured."}, "notes": ["Charges from +1 to −1 were calculated, in a supercell of 50 atoms whose images lie 11.1 Å apart. There, at one mean-value k-point, away from Γ, VASP relaxed eight defect structures with PBEsol, and then, with r²SCAN+rVV10, the best at each charge that the defect held. A relaxation stops, often at its first step in the second functional, once it is predicted to gain under 4 meV more in the first or 8 meV in the second, and that gain is counted. One that runs out of steps may have up to 50 meV left. The size correction (after Kumagai and Oba) uses a static permittivity of 9.3 to 18.2 by axis.", "Only the nearest neighbours are listed, so longer bonds may be left out.", "A shallow level's depth isn't the hybrid's own, since the model takes its mass and permittivity from the study in r²SCAN.", "The remaining notes are on the crystal's structure and ground state.", "Without spin–orbit coupling, a narrow gap in r²SCAN+rVV10 of a compound of Sb, Te, Hg or Tl can be too wide as well as too narrow.", "With spin–orbit coupling a gap in r²SCAN+rVV10 is usually too narrow, so it needn't be nearer the real one than the gap without."], "caution": "Some of these results are doubtful; see the notes after them.", "values": {"host_band_gap_eV": 1.16, "stable_charges": [0, -1], "transition_levels": [{"charges": "0/-1", "above_valence_band_eV": 0.03, "below_conduction_band_eV": 1.13, "kind": "shallow acceptor"}]}, "structure": {"cell": {"a": 4.281, "b": 21.829, "c": 7.065}, "sites": [["Sc", "4a", 0, 0.1675, 0], ["In", "4a", 0, 0.3809, 0.0804], ["Te", "4a", 0, 0.0582, 0.7542], ["Te", "4a", 0, 0.2683, 0.2816], ["Te", "4a", 0, 0.3964, 0.695]], "relaxed_in": "r²SCAN+rVV10", "starting_structure": "a calculated one from the Alexandria database"}, "ground_state": {"method": "r²SCAN+rVV10", "program": "our DFT code", "energy_above_hull_meV_per_atom": 18, "magnetic_order": "none"}, "notes_on_the_results": {"notes": ["VASP then ran HSE06 on two of the defect's structures and on the perfect cell, with the atoms held. Those are the states that were stable in r²SCAN or might become so, and the hybrid hasn't tested any other charge. The valence-band top is the perfect cell's highest level, moved by r²SCAN's step from its k-point to the true top, and the gap of 1.2 eV is HSE06's by our DFT code. These values leave out spin–orbit coupling, which narrows the ground state's gap by 0.27 eV.", "As the Fermi level rises through the gap, the defect's charge goes from 0 to −1. (0/−1) is shallow: no deeper state of its hole was found, and a hydrogen-like model with a calculated band mass of 0.44 free-electron masses binds it by roughly 0.029 eV. No positive state was found to be stable in the gap.", "Counting from the valence-band top, the study from r²SCAN+rVV10's energies, in the same gap, has (0/−1) shallow, about 0.029 eV from the valence-band top by a hydrogen-like model.", "At a charge of −1, it has 4 Te at 2.72 to 2.81 Å, where In had 4 Te at 2.74 to 2.84 Å.", "In HSE06 some of the charge is in a band at a charge of 0, so that state is left out.", "These further numbers aren't settled. A state at a charge of 0 isn't counted, since some of the charge is in a band. If it is counted, then by HSE06's own states, at 0 and −1, (0/−1) lies 0.13 eV inside the valence band. The energy of so spread a hole depends on the cell. At its one k-point, the perfect crystal's highest filled level lies 0.35 eV below the valence-band top, and the hole gains up to 0.08 eV by exchange with itself."]}, "run_times": {"this_property": ["Our DFT code, r²SCAN single point, 2 runs (10 atoms): 9 s (36 k-points) and 17 s (120 k-points) on 4 vCPUs (AMD EPYC 9R45).", "Our DFT code, r²SCAN single point with band energies (10 atoms, 60 k-points, bands at 103 k-points): 14 s on 16 vCPUs (AMD EPYC).", "Our DFT code, r²SCAN single point with band energies, 2 runs (10 atoms): 17 s (60 k-points, bands at 16 k-points) and 19 s (80 k-points, bands at 4 k-points) on 4 vCPUs.", "Our DFT code, HSE06 single point (10 atoms, 80 k-points): 1.8 min on 32 vCPUs (AMD EPYC).", "Our DFT code, r²SCAN DFPT Γ-point phonons, permittivity and Born charges with their ground state (10 atoms, 60 k-points, 240-point k-mesh for the density and further k-points of its own for the field's response): 16 min on 4 vCPUs (Intel Xeon Platinum 8488C).", "pydefect, finite-size charge corrections, 8 runs: 2 s each on 4 vCPUs (AMD EPYC), summing to 16 s.", "Its runs, timed or not, include those on the perfect crystal, and the semilocal search for the defect's structures."]}}